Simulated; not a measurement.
{"formula": "Li3Cr3TiO8", "space_group": "R-3m", "property": "magnetic ordering temperature, exchange couplings and magnons", "method": {"name": "r²SCAN linear response, with a classical Monte Carlo", "program": "The DFT code and UppASD 6.0.2"}, "notes": ["These values belong to the calculated collinear order, which may well not be the real one, and another order would have others.", "The spins are turned slightly, with all the electrons free to relax, and the energy is mapped on E = −Σ J e·e over pairs of unit vectors, so a positive J favours parallel spins.", "The response leaves out the U with which the crystal was relaxed.", "The model leaves out anisotropy, which can hold a collinear order against a small gain.", "The Curie–Weiss temperature is much rougher than an ordering temperature, and can have the wrong sign where couplings compete.", "A coupling's neighbours are the number of such pairs that an atom of its first site has, on average.", "With the same couplings, quantum spins S would have mean-field and Curie–Weiss temperatures (S + 1)/S times as large as these classical ones.", "The remaining notes are on the crystal's structure and ground state.", "In our tests on oxides, the gap in r²SCAN with a U missed measured ones by 0.5 eV on average, and was about as often too wide as too narrow.", "r²SCAN+U can choose the wrong magnetic order, or give one to a crystal that really has none."], "caution": "Some of these results are doubtful; see the notes after them.", "values": {"neel_temperature_K": null, "mean_field_temperature_K": null, "curie_weiss_temperature_K": -221, "model_keeps_the_order": false, "magnon_bandwidth_meV": null, "mean_spins_with_what_they_induce_μB": {"Cr": 2.94}, "chief_couplings": [{"pair": "Cr–Cr", "distance_Å": 2.92, "neighbours": 1.33, "spins": "opposed", "J_meV": -18.6}, {"pair": "Cr–Cr", "distance_Å": 2.92, "neighbours": 1.33, "spins": "opposed", "J_meV": -13.6}, {"pair": "Cr–Cr", "distance_Å": 2.92, "neighbours": 1.33, "spins": "parallel", "J_meV": -7.9}, {"pair": "Cr–Cr", "distance_Å": 5.05, "neighbours": 4, "spins": "33% opposed", "J_meV": 0.15}, {"pair": "Cr–Cr", "distance_Å": 5.83, "neighbours": 2, "spins": "67% opposed", "J_meV": -1.1}, {"pair": "Cr–Cr", "distance_Å": 5.83, "neighbours": 4, "spins": "67% opposed", "J_meV": -0.3}, {"pair": "Cr–Cr", "distance_Å": 5.9, "neighbours": 2, "spins": "67% opposed", "J_meV": -0.15}, {"pair": "Cr–Cr", "distance_Å": 5.9, "neighbours": 4, "spins": "67% opposed", "J_meV": -0.09}]}, "structure": {"cell": {"a": 5.832, "c": 14.541}, "sites": [["Li", "9d", 0.5, 0, 0.5], ["Cr", "9e", 0.5, 0, 0], ["Ti", "3a", 0, 0, 0], ["O", "6c", 0, 0, 0.2588], ["O", "18h", 0.1623, 0.8377, 0.0725]], "relaxed_in": "r²SCAN+U (U = 1 eV on Cr and 1.4 eV on Ti)", "starting_structure": "a calculated one from the Materials Project"}, "ground_state": {"method": "r²SCAN+U", "program": "dft", "energy_above_hull_meV_per_atom": 45, "magnetic_order": "antiferromagnetic"}, "notes_on_the_results": {"notes": ["In this calculation it is an insulator.", "All of one atom's couplings add up to: Cr +34.1 meV. In such a sum each counts as positive where it favours this order. The model fades them out between 7 and 14 Å, and each sum is of the faded ones, though the chief couplings are given whole. Pairs that the crystal's symmetry relates have different couplings in this order, which no Heisenberg model on a rigid lattice would give. One cause may be that the order strains the cell, so that the pairs' lengths differ from those listed by up to 0.04 Å. The couplings are therefore averaged, and then add up to: Cr +19.5 meV. In the model, parallel spins lie 38 meV per spin above this order, with the structure held.", "Cooled in UppASD, the model ends in a spiral or canted state, 4.9 meV per spin below this order. That gain is 33.5% of the cooled state's energy. In that state the Cr–Cr pairs at 2.92 Å that are parallel in this order have a mean cosine of −0.48, and the Cr–Cr pairs at 2.92 Å that are opposed in this order have a mean cosine of −0.51. That is for the averaged couplings. With those that were calculated, a small turn lowers this order's energy.", "In a classical Monte Carlo (UppASD) the cooled state orders at 10 K, against 115 K in mean field. Since that state isn't the collinear order that was calculated, neither of its temperatures is given as a value. Couplings from small turns may not hold so far from the calculated order, so they suggest only that turning some spins would lower it. In one direction its order has next to no stiffness, since its layers or chains are hardly coupled or since couplings cancel, and a lone layer or chain of such spins never quite orders. So the Monte Carlo's figure is only an estimate: the temperature at which the order spreads across the finite sample that was simulated, or across one of its layers. Whether and where the real crystal orders would depend on its anisotropy and on quantum fluctuations, which are left out.", "The response is on a k-mesh of 64 points, with a smearing of 0.05 eV.", "For Cr, Mn, Fe and Ni, r²SCAN's couplings are usually too strong (judging by Alaei et al., arXiv:2504.15764). Classical spins order too low, which partly hides that in the temperature.", "The remaining notes are on the crystal's structure and ground state.", "In its magnetic order, a distortion shifts atoms by up to 0.02 Å, which is averaged out in the structure that is given."]}, "run_times": {"this_property": ["r²SCAN single point (30 atoms, 60 k-points, spin-polarised, light settings): 10 s on 16 vCPUs (Intel Xeon).", "r²SCAN single point with exchange couplings (30 atoms, 64 k-points, spin-polarised): 4.7 min on 16 vCPUs (Intel Xeon).", "UppASD, classical Heisenberg Monte Carlo temperature scan with the model's ground state (6 spins and 698 couplings per cell, supercells of some thousands of spins): 7.4 min on 2 vCPUs (AMD EPYC).", "Together these used 92 vCPU-minutes."]}}